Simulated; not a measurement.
{"formula": "Ba2IrGe", "space_group": "R3m", "property": "Bader charges", "method": {"name": "r²SCAN+rVV10, with Bader's analysis of the density", "program": "our DFT code", "known_error": "In our tests on over 100 crystals, our DFT code's and VASP's mean charges of an element differed by 0.01 e in the median, and by about 0.3 e at most, in perchlorates, where our DFT code's match a calculation with all the electrons."}, "notes": ["Sites are numbered by element in the order of the structure's list, and are given only where an element's atoms differ by 0.05 e or more.", "A Bader charge is not an oxidation state: in a salt it's usually smaller, and in an alloy it also counts how the atoms share the space.", "Our own script averages the atoms' charges, and gives any maximum of the density on a bond between two like atoms of a non-metal or metalloid to those atoms.", "Electrons between the atoms, as in an electride, count as an atom's unless the density has a maximum there.", "The values leave out spin–orbit coupling."], "structure": {"cell": {"a": 4.348, "c": 26.735}, "sites": [["Ba", "3a", 0, 0, 0], ["Ba", "3a", 0, 0, 0.1625], ["Ir", "3a", 0, 0, 0.4145], ["Ge", "3a", 0, 0, 0.7479]], "relaxed_in": "r²SCAN+rVV10", "starting_structure": "a calculated one from the Alexandria database"}, "values": {"mean_charges_e": {"Ba": 0.84, "Ir": -1.39, "Ge": -0.29}, "charges_of_unlike_sites_e": {"Ba1": 0.79, "Ba2": 0.89}, "mean_basin_volumes_Å3": {"Ba": 47.0, "Ir": 29.9, "Ge": 22.0}}, "ground_state": {"method": "r²SCAN+rVV10", "program": "our DFT code", "energy_above_hull_meV_per_atom": 76, "magnetic_order": "none"}, "run_times": {"this_property": ["Our DFT code, r²SCAN+rVV10 single point with Bader charges (4 atoms, 1,350 k-points): 37 s on 4 vCPUs (AMD EPYC)."]}}